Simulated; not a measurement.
{"property": "XPS core-level shifts at a defect", "host": "silicon", "formula": "Si", "space_group": "Fd-3m", "defect": "In on a site of Si next to an interstitial C", "symbol": "In_Si–C_i(-1)", "charge": -1, "series": ["Core-level shifts of C in silicon", "Core-level shifts of In in silicon", "Core-level shifts of the host's atoms around a guest on a site of Si next to an interstitial C in silicon"], "method": "Every value is calculated by DFT, and not measured, in the plane-wave PAW program VASP 6.6.1. The cell has 216 sites, on a lattice from r²SCAN in our DFT code, with one mean-value k-point, a cutoff of 410 eV and the PAW files C, In_d and Si_GW. The start is the lowest state of this charge in an earlier search of many sites, shapes and spins, in r²SCAN and HSE06. Its relaxation is in the meta-GGA r²SCAN, as a closed shell. That state's bonds, charges and core levels are used to choose at most three atoms, within 5.5 Å of the defect. On that structure, r²SCAN, the screened hybrid HSE06 and the GGA PBEsol give each one's binding energy as the difference of two total energies (ΔSCF), without and with a whole core hole. Its electron leaves the cell, the valence electrons relax, and the atoms and the other core electrons are held. The hole has no spin, and there is no spin–orbit coupling. Such an energy holds a constant of the PAW file, so only its shift is given, from a reference in the same supercell. Our own code aligns each cell with the perfect one by its far atoms' core levels, and takes out the potential of a charged defect's images, as Kumagai and Oba's point charges (Phys. Rev. B 89, 195205) in the crystal's calculated static permittivity. The warm-ups start from neutral atoms' density, which in a charged cell draws a harmless warning from VASP's mixer (BRMIX).", "definitions": "A positive shift is to a higher binding energy. It's that between two peaks of one sample, with one Fermi level, in the limit of few defects. A defect that moves the Fermi level also moves all the peaks together, which isn't counted. A charged defect's own potential is counted, with no screening by free carriers or by a nearby defect of the other sign. The initial-state part is from the Kohn–Sham core level in the ground state, and the screening part is the rest, which is negative where the electrons screen the hole better than at the reference. The final state is the one that an SCF with a closed shell reached, and there are no satellites, widths or intensities. Few atoms lie beside a dilute defect, so a shift doesn't show that its peak could be seen. A small v is a vacancy.", "lab_check": "This method missed its lab check, whose mark was a mean miss of 25%. On 36 shifts of a host's atom with one or two known bonds changed, r²SCAN's mean miss was 0.63 eV, or 56% of the measured shifts' mean size (59% in HSE06 and 52% in PBEsol). Of the 34 that were measured at 0.3 eV or more, it gave 33 the right sign and 1 almost no shift, but it gave the smaller shift of Si–H in silicon the wrong sign. All are lines of O, C, Si, Ge or As, so no metal's line was checked, and none was measured at a lone defect in a bulk crystal. They are of the same bond at a surface, at an interface or in a film, where its strain, screening and charge differ. Our shift was too large in 13 of the 14 where our defect was charged (mostly O–H), and too small in 15 of the 22 where it was neutral. On 6 shifts between two forms of a guest, mostly in heavily doped or implanted samples, r²SCAN's mean miss was 2.55 eV (89%), with every sign right. Most of that miss is from two shifts in SiO₂ between forms of opposite charge, which it made about 2.5 times too large.", "known_error": "In our tests in r²SCAN, a cell about twice as large moved 35 shifts at 16 charged defects by a mean 0.02 eV (1.5% of their mean size) and at most 0.08, and 12 shifts at 6 neutral ones by a mean 0.04 eV (6%) and at most 0.15, at a deep defect in silicon. A cutoff of 600 eV with harder PAW files for the light elements moved 20 shifts by a mean 0.01 eV (0.7%). Like atoms' core levels in the perfect cells differ by up to 0.04 eV, and mostly by under 0.01, so a shift of under 0.1 eV means little. Searching 61 defects again, with three times the random moves, found a lower state at 7 of their 183 stable charges (4%).", "notes": ["With one k-point, atoms that should be alike beside a deep defect in silicon can differ in their places and shifts, and the most shifted of them is the one given. ", "In our tests on a few gas molecules, the frozen core of this PAW file for Si made Si 2p shifts about 10% larger than all-electron ΔSCF's in PySCF with bonds to F or Cl, and about 20% with bonds to O."], "lines": [{"line": "C 1s", "atom": "C1", "which": "the defect's own C", "neighbours_in_r²SCAN": "3 Si at 1.76 to 1.78 Å", "against": "the line of C_Si(0) in the same crystal", "shift_eV": {"r²SCAN": -2.93, "HSE06": -3.06, "PBEsol": -2.7}, "agreement_between_methods": "The three methods agree on the sign. They span 0.36 eV, or 12% of their mean size.", "parts_in_r²SCAN_eV": {"initial_state": -2.9, "screening": -0.03}, "alignment_and_images_included_in_r²SCAN_eV": -0.14, "reference_sites_in_r²SCAN": [{"neighbours": "4 Si at 2.01 to 2.02 Å"}]}, {"line": "In 3d", "atom": "In2", "which": "the defect's own In", "neighbours_in_r²SCAN": "5 Si at 2.54 to 3.06 Å", "against": "the line of In_Si(-1) in the same crystal", "shift_eV": {"r²SCAN": 0.46, "HSE06": 0.48, "PBEsol": 0.41}, "agreement_between_methods": "The three methods agree on the sign. They span 0.07 eV, or 16% of their mean size.", "parts_in_r²SCAN_eV": {"initial_state": 0.42, "screening": 0.04}, "alignment_and_images_included_in_r²SCAN_eV": 0.02, "reference_sites_in_r²SCAN": [{"neighbours": "4 Si at 2.52 Å"}]}, {"line": "Si 2p", "atom": "Si5", "which": "the Si whose bonds the defect changes most, or one of several such, which is on or near a site of its own, 1.8 Å from the nearest part of the defect", "neighbours_in_r²SCAN": "1 C at 1.78 Å, 3 Si at 2.32 to 2.46 Å and 1 In at 2.71 Å", "against": "the line of Si in the perfect crystal", "shift_eV": {"r²SCAN": -0.23, "HSE06": -0.24, "PBEsol": -0.23}, "agreement_between_methods": "The three methods agree on the sign. They span 0.01 eV, or 4% of their mean size.", "parts_in_r²SCAN_eV": {"initial_state": -0.25, "screening": 0.02}, "alignment_and_images_included_in_r²SCAN_eV": -0.17, "reference_sites_in_r²SCAN": [{"neighbours": "4 Si at 2.36 Å"}]}], "structure_in_r²SCAN": {"shape": "One C lies between the sites, with 3 Si at 1.76 to 1.78 Å. One In lies 0.38 Å from a 4-fold site of Si, with 5 Si at 2.54 to 3.06 Å. Those two atoms are 3.88 Å apart. Of the host's other atoms, these have drawn apart: Si–Si from 2.36 to 3.19 Å.", "largest_force_eV_per_Å": 0.02, "triplet_above_the_closed_shell_at_this_structure_and_k_point_eV": 0.62, "nearest_and_most_shifted_atoms": {"columns": "atom, x, y and z (Å from the defect's middle), and initial-state shift (eV; C 1s, In 3d and Si 2p) from its own site in the perfect crystal, or for one of the defect's own atoms from its reference", "rows": ["C1 -1.312 1.304 -0.585 -2.90", "In2 1.313 -1.304 0.585 +0.42", "Si3 -0.834 0.826 1.039 -0.21", "Si4 -2.510 2.522 -1.077 -0.50", "Si5 -0.124 0.132 -1.215 -0.25", "Si6 3.021 -0.093 2.019 -0.70", "Si7 0.101 -3.018 2.018 -0.68", "Si8 2.862 -2.857 -0.864 -0.36", "Si9 -3.950 1.168 -2.292 -0.45", "Si10 -1.159 3.961 -2.293 -0.46", "Si11 -2.504 -0.365 2.106 -0.40", "Si12 0.363 2.506 2.098 -0.39", "Si13 -1.201 -1.625 -2.283 -0.37", "Si14 1.634 1.209 -2.279 -0.36", "Si15 -2.560 -0.224 -3.602 -0.27", "Si16 0.230 2.564 -3.600 -0.27", "Si17 1.704 1.182 3.450 -0.43", "Si18 -1.172 -1.701 3.452 -0.43"]}, "references": {"C_Si(0)": "One C lies on a 4-fold site of Si, with 4 Si at 2.01 to 2.02 Å.", "In_Si(-1)": "One In lies on a 4-fold site of Si, with 4 Si at 2.52 Å."}, "primitive_cell_Å": ["0.0000 2.7221 -2.7221", "-2.7221 -2.7221 0.0000", "0.0000 2.7221 2.7221"], "supercell_matrix": [[-3, -6, -3], [-3, 0, 3], [-3, 0, -3]], "nearest_image_Å": 16.3}, "run_times": ["r²SCAN relaxation in VASP, with core levels and a triplet's single point, 2 runs (216 to 217 atoms): 1,166 to 2,278 s each on 16 vCPUs (AMD EPYC).", "r²SCAN relaxation of the perfect cell in VASP, with core levels and Bader charges (216 atoms): 645 s on 16 vCPUs (AMD EPYC).", "r²SCAN relaxation in VASP, with core levels, a triplet's single point and Bader charges (216 atoms): 1,351 s on 16 vCPUs (AMD EPYC).", "r²SCAN single point in VASP, and its Bader charges in critic2 (216 atoms): 600 s on 16 vCPUs (AMD EPYC).", "r²SCAN single points without a core hole and with each, in VASP, from a semilocal warm-up, 4 runs (216 to 217 atoms): 972 to 7,764 s each on 16 vCPUs (AMD EPYC).", "HSE06 single point without a core hole, in VASP, from a semilocal warm-up, 4 runs (216 to 217 atoms): 1,360 to 2,145 s each on 16 vCPUs (AMD EPYC).", "HSE06 single point with a core hole, in VASP, from a semilocal warm-up, 6 runs (216 to 217 atoms): 1,426 to 2,372 s each on 16 vCPUs (AMD EPYC).", "PBEsol single points without a core hole and with each, in VASP, from a semilocal warm-up, 4 runs (216 to 217 atoms): 415 to 1,049 s each on 16 vCPUs (AMD EPYC, Intel Xeon).", "PBEsol single point without a core hole, in VASP, from a semilocal warm-up (216 atoms): 205 s on 16 vCPUs (AMD EPYC)."]}